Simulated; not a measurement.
{"formula": "La2CoNi", "space_group": "R3m", "property": "Bader charges", "method": {"name": "r²SCAN+rVV10, with Bader's analysis of the density", "program": "our DFT code", "known_error": "In our tests on over 100 crystals, our DFT code's and VASP's mean charges of an element differed by 0.01 e in the median, and by about 0.3 e at most, in perchlorates, where our DFT code's match a calculation with all the electrons."}, "notes": ["A Bader charge is not an oxidation state: in a salt it's usually smaller, and in an alloy it also counts how the atoms share the space.", "Our own script averages the atoms' charges, and gives any maximum of the density on a bond between two like atoms of a non-metal or metalloid to those atoms.", "Electrons between the atoms, as in an electride, count as an atom's unless the density has a maximum there.", "The remaining notes are on the crystal's structure and ground state.", "r²SCAN puts the magnetic metals Cr, Fe and Co too low in energy beside many of their compounds, so one that has been made can seem unstable, most of all where that element is among its competing phases.", "r²SCAN+rVV10 can give a metal moments that are too large, or that the real one lacks, and can choose the wrong order."], "values": {"mean_charges_e": {"La": 0.87, "Co": -0.83, "Ni": -0.9}, "mean_basin_volumes_Å3": {"La": 32.8, "Co": 18.7, "Ni": 17.9}}, "structure": {"cell": {"a": 4.049, "c": 21.58}, "sites": [["La", "3a", 0, 0, 0], ["La", "3a", 0, 0, 0.1725], ["Co", "3a", 0, 0, 0.4197], ["Ni", "3a", 0, 0, 0.7524]], "relaxed_in": "r²SCAN+rVV10", "starting_structure": "a calculated one from the Alexandria database"}, "ground_state": {"method": "r²SCAN+rVV10", "program": "our DFT code", "energy_above_hull_meV_per_atom": 88, "magnetic_order": "antiferromagnetic"}, "run_times": {"this_property": ["Our DFT code, r²SCAN+rVV10 single point with Bader charges (8 atoms, 1,568 k-points, spin-polarised): 4.2 min on 16 vCPUs (Intel Xeon)."]}}